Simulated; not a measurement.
{"formula": "MgPt7", "space_group": "Fm-3m", "property": "electric field gradients and quadrupole couplings", "method": {"name": "r²SCAN", "program": "dft", "known_error": "These runs use's own PAW data, which differ from the ground state's."}, "notes": ["The gradients are for atoms at rest. Vzz is the tensor's principal value of largest size. A site's number counts its element's sites in the structure's order.", "Spin–orbit coupling is left out, which can move the gradients at and beside Pt. In our tests it moved some heavy elements' by next to nothing, and Bi's in Bi₂Se₃ by over half."], "values": {"sites": {"Mg": {"Vzz_1e21_V_per_m2": 0.0}, "Pt1": {"Vzz_1e21_V_per_m2": 0.0}, "Pt2": {"Vzz_1e21_V_per_m2": 6.91, "asymmetry": 0.24, "Vzz_axis": "along ⟨110⟩ (towards a neighbouring Mg)"}}}, "structure": {"cell": {"a": 7.867}, "sites": [["Mg", "4a", 0, 0, 0], ["Pt", "4b", 0.5, 0.5, 0.5], ["Pt", "24d", 0, 0.25, 0.25]], "relaxed_in": "r²SCAN", "starting_structure": "a calculated one from the Materials Project"}, "ground_state": {"method": "r²SCAN", "program": "dft", "energy_above_hull_meV_per_atom": 0, "magnetic_order": "none"}, "notes_on_the_results": {"notes": ["By Löwdin's projections in the DFT code, Pt2's d orbitals hold 9.03 electrons, and dxy + dx²−y² − (dxz + dyz)/2 − dz² is −0.13, with z along the axis of Vzz. These counts move charge from anions to cations, so they compare only between sites with like neighbours, and to about 0.03 electron. A positive imbalance makes Vzz more positive, but uneven p orbitals, which aren't counted, often outweigh it.", "The gradient at Pt2 is what is left of large parts that cancel.", "We haven't compared a gradient at Pt2 with measurement, so the known error doesn't cover it."]}, "run_times": {"this_property": ["r²SCAN single point with electric field gradients (8 atoms, 15×15×15 k-mesh): 20 s on 4 vCPUs (Intel Xeon).", "r²SCAN single point with electric field gradients on a coarser k-mesh as a check (8 atoms, 12×12×12 k-mesh): 18 s on 4 vCPUs (Intel Xeon).", "r²SCAN single point (8 atoms, 9×9×9 k-mesh): 11 s on 4 vCPUs (AMD EPYC).", "Together these used 3.3 vCPU-minutes."]}}